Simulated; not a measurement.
{"formula": "Ti3FeC", "space_group": "Cmcm", "property": "electric field gradients and quadrupole couplings", "method": {"name": "r²SCAN", "program": "dft", "known_error": "In our tests on 74 crystals, none a known magnet or with a U, 83 quadrupole couplings lay typically 10% from the measured ones, but small ones can be far off, and in four salts with nearly degenerate d orbitals Fe's Mössbauer splittings were mostly 1.6 to 3 times too large."}, "notes": ["The gradients are for atoms at rest. Vzz is the tensor's principal value of largest size. A coupling is the size of eQVzz/h, for the isotope's tabulated quadrupole moment Q (Stone, IAEA, INDC(NDS)-0833, 2021). A site's number counts its element's sites in the structure's order.", "The gradients are those of the magnetic state, whose order, uneven filling of the orbitals or slight distortion can give a site a gradient or an asymmetry that the structure's symmetry forbids. Where it makes a site's atoms differ, the largest is given. An NQR line leaves out the hyperfine field of that order, which would split it.", "The remaining notes are on the crystal's structure and ground state.", "r²SCAN puts the magnetic metals Cr, Fe and Co too low in energy beside many of their compounds, so one that has been made can seem unstable, most of all where that element is among its competing phases.", "A non-collinear magnetic order, of which none was calculated, may be lower.", "r²SCAN can give a metal moments that are too large, or that the real one lacks, and can choose the wrong order."], "caution": "Some of these results are doubtful; see the notes after them.", "values": {"sites": {"Ti1": {"Vzz_1e21_V_per_m2": -7.59, "asymmetry": 0.42, "Vzz_axis": "along c", "isotope": "49Ti", "quadrupole_coupling_size_MHz": 45.3, "highest_NQR_line_MHz": 9.53}, "Ti2": {"Vzz_1e21_V_per_m2": 4.21, "asymmetry": 0.21, "Vzz_axis": "at 88° to its shortest bond (to C)", "isotope": "49Ti", "quadrupole_coupling_size_MHz": 25.1, "highest_NQR_line_MHz": 5.36}, "Fe": {"Vzz_1e21_V_per_m2": -3.66, "asymmetry": 0.38}, "C": {"Vzz_1e21_V_per_m2": -0.15, "asymmetry": 0.78}}}, "structure": {"cell": {"a": 3.039, "b": 10.86, "c": 8.146}, "sites": [["Ti", "4c", 0, 0.0518, 0.25], ["Ti", "8f", 0, 0.3697, 0.0476], ["Fe", "4c", 0, 0.7415, 0.25], ["C", "4a", 0, 0, 0]], "relaxed_in": "r²SCAN", "starting_structure": "a guess, made by putting other elements into a known structure and scaling its cell"}, "ground_state": {"method": "r²SCAN", "program": "dft", "energy_above_hull_meV_per_atom": 142, "magnetic_order": "antiferromagnetic"}, "notes_on_the_results": {"notes": ["At Fe and C, a coarser mesh of k-points may change the gradient by up to a quarter, or by 0.04 × 10²¹ V/m² where it is small.", "The remaining notes are on the crystal's structure and ground state.", "In its magnetic order, a distortion strains the crystal by up to 0.5% and shifts atoms by up to 0.03 Å, which is averaged out in the structure that is given."]}, "run_times": {"this_property": ["r²SCAN single point with electric field gradients, 2 runs (20 atoms, spin-polarised): 2.6 min (320 k-points) and 5.4 min (720 k-points) on 16 vCPUs (AMD EPYC)."]}}